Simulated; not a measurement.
{"series": "Core levels after adsorption of AlCl on the metals, nitrides and oxides that meet in selective deposition", "what_changes": "the surface", "about": "These values are gathered from the members' own records, and the series may have further members that aren't given here. A pair of members is compared in the methods that have both. The methods disagree on it if two put it in opposite orders, each by more than any stated margin, and it's otherwise too close to tell if one is within that margin. Signs are counted likewise. A percentage is null where the mean size is within the margin. Agreement between methods doesn't show that they're right.", "quantities": [{"quantity": "shift from free AlCl's Al bonded to Cl, in eV", "methods_and_checks": ["Plane-wave PAW DFT in VASP 6.6.1, as the difference of total energies with and without a core hole, corrected on a surface for the hole's periodic images. Each functional takes the same structure, which r²SCAN+rVV10 in our DFT code relaxed, mostly from a learned potential's proposal. Each element's binding energies are tied to one measured line, so the functionals' agreement on their size shows little, and it's their changes between members that test them. The runs have a frozen core, and on our test molecules r²SCAN's 2p shifts of Al, Si, P and S were on average 6 to 7% larger than all-electron PySCF's, by up to 0.6 eV, and some metals' were off by as large a share or more. A small shift whose initial- and final-state parts nearly cancel can be off by a larger one. A member with unlike atoms of an element gives the sort that its note names. Unless the quantity names an element, that atom can be of another element from one member to the next, as the one that binds comes first. Outside metals each face has its own zero, its vacuum level, so a change of binding energy between faces includes that of their potentials, and spectra wouldn't show it as it stands. Members can differ in their site and coverage, and their own records have the known errors."], "members": [{"member": "bare Cu(111)", "note": "2p3/2 of Al in AlCl, bonded to Cl, and to 3 Cu of the surface; counted from free AlCl's Al bonded to Cl; its sort is unchecked against measurements", "r²SCAN": -3.78, "RPBE": -3.92, "PBEsol": -3.7}, {"member": "hydroxylated α-Al₂O₃(0001), with 15.3 bridging OH per nm²", "note": "2p3/2 of Al in AlCl, bonded to Cl, and to O of the surface; counted from free AlCl's Al bonded to Cl; its own record has a doubt; its sort is unchecked against measurements", "r²SCAN": -4.4, "HSE06": -4.39, "PBEsol": -4.41}, {"member": "α-cristobalite SiO₂(101) with 4.9 single silanols per nm²", "note": "2p3/2 of Al in AlCl, bonded to Cl, and to O of the surface; counted from free AlCl's Al bonded to Cl; its sort is unchecked against measurements", "r²SCAN": -1.94, "HSE06": -1.93, "PBEsol": -1.98}], "agreement": {"margin": 0.1, "all methods": {"on_each_member's_sign": {"agree": 3, "disagree": 0}, "on_each_pair's_order": {"agree": 3, "disagree": 0}}, "PBEsol against r²SCAN": {"on_each_member's_sign": {"agree": 3, "disagree": 0}, "on_each_pair's_order": {"agree": 3, "disagree": 0}, "mean_difference": 0.01, "mean_absolute_difference_as_percent_of_the_mean_size": 1.3, "mean_absolute_difference_in_changes_between_members_as_percent_of_their_mean_size": 4.9}, "HSE06 against r²SCAN": {"on_each_member's_sign": {"agree": 2, "disagree": 0}, "on_each_pair's_order": {"agree": 1, "disagree": 0}, "mean_difference": 0.01, "mean_absolute_difference_as_percent_of_the_mean_size": 0.3, "mean_absolute_difference_in_changes_between_members_as_percent_of_their_mean_size": 0.0}}}, {"quantity": "shift from free AlCl's Cl bonded to Al, in eV", "methods_and_checks": ["Plane-wave PAW DFT in VASP 6.6.1, as the difference of total energies with and without a core hole, corrected on a surface for the hole's periodic images. Each functional takes the same structure, which r²SCAN+rVV10 in our DFT code relaxed, mostly from a learned potential's proposal. Each element's binding energies are tied to one measured line, so the functionals' agreement on their size shows little, and it's their changes between members that test them. The runs have a frozen core, and on our test molecules r²SCAN's 2p shifts of Al, Si, P and S were on average 6 to 7% larger than all-electron PySCF's, by up to 0.6 eV, and some metals' were off by as large a share or more. A small shift whose initial- and final-state parts nearly cancel can be off by a larger one. A member with unlike atoms of an element gives the sort that its note names. Unless the quantity names an element, that atom can be of another element from one member to the next, as the one that binds comes first. Outside metals each face has its own zero, its vacuum level, so a change of binding energy between faces includes that of their potentials, and spectra wouldn't show it as it stands. Members can differ in their site and coverage, and their own records have the known errors."], "members": [{"member": "bare Cu(111)", "note": "2p3/2 of Cl in AlCl, bonded to Al; counted from free AlCl's Cl bonded to Al; its sort is unchecked against measurements", "r²SCAN": -1.53, "RPBE": -1.68, "PBEsol": -1.5}, {"member": "hydroxylated α-Al₂O₃(0001), with 15.3 bridging OH per nm²", "note": "2p3/2 of Cl in AlCl, bonded to Al; counted from free AlCl's Cl bonded to Al; its own record has a doubt; its sort is unchecked against measurements", "r²SCAN": -3.86, "HSE06": -3.87, "PBEsol": -3.78}, {"member": "α-cristobalite SiO₂(101) with 4.9 single silanols per nm²", "note": "2p3/2 of Cl in AlCl, bonded to Al; counted from free AlCl's Cl bonded to Al; its sort is unchecked against measurements", "r²SCAN": -1.33, "HSE06": -1.3, "PBEsol": -1.32}], "agreement": {"margin": 0.1, "all methods": {"on_each_member's_sign": {"agree": 3, "disagree": 0}, "on_each_pair's_order": {"agree": 3, "disagree": 0}}, "PBEsol against r²SCAN": {"on_each_member's_sign": {"agree": 3, "disagree": 0}, "on_each_pair's_order": {"agree": 3, "disagree": 0}, "mean_difference": 0.04, "mean_absolute_difference_as_percent_of_the_mean_size": 1.8, "mean_absolute_difference_in_changes_between_members_as_percent_of_their_mean_size": 2.8}, "HSE06 against r²SCAN": {"on_each_member's_sign": {"agree": 2, "disagree": 0}, "on_each_pair's_order": {"agree": 1, "disagree": 0}, "mean_difference": 0.01, "mean_absolute_difference_as_percent_of_the_mean_size": 0.8, "mean_absolute_difference_in_changes_between_members_as_percent_of_their_mean_size": 1.6}}}, {"quantity": "shift from the substrate's own line, of a surface atom that the species has changed, in eV", "methods_and_checks": ["Plane-wave PAW DFT in VASP 6.6.1, as the difference of total energies with and without a core hole, corrected on a surface for the hole's periodic images. Each functional takes the same structure, which r²SCAN+rVV10 in our DFT code relaxed, mostly from a learned potential's proposal. Each element's binding energies are tied to one measured line, so the functionals' agreement on their size shows little, and it's their changes between members that test them. The runs have a frozen core, and on our test molecules r²SCAN's 2p shifts of Al, Si, P and S were on average 6 to 7% larger than all-electron PySCF's, by up to 0.6 eV, and some metals' were off by as large a share or more. A small shift whose initial- and final-state parts nearly cancel can be off by a larger one. A member with unlike atoms of an element gives the sort that its note names. Unless the quantity names an element, that atom can be of another element from one member to the next, as the one that binds comes first. Outside metals each face has its own zero, its vacuum level, so a change of binding energy between faces includes that of their potentials, and spectra wouldn't show it as it stands. Members can differ in their site and coverage, and their own records have the known errors."], "members": [{"member": "bare Cu(111)", "note": "2p3/2 of surface Cu bonded to 9 Cu, and to Al of the species; its sort is unchecked against measurements", "r²SCAN": 0.2, "RPBE": 0.2, "PBEsol": 0.2}, {"member": "hydroxylated α-Al₂O₃(0001), with 15.3 bridging OH per nm²", "note": "1s of surface O bonded to H and 2 Al, and to Al of the species; its own record has a doubt; its sort is unchecked against measurements", "r²SCAN": 1.78, "HSE06": 1.75, "PBEsol": 1.62}, {"member": "α-cristobalite SiO₂(101) with 4.9 single silanols per nm²", "note": "1s of surface O bonded to H and Si, and to Al of the species; its sort is unchecked against measurements", "r²SCAN": 1.37, "HSE06": 1.35, "PBEsol": 1.31}], "agreement": {"margin": 0.1, "all methods": {"on_each_member's_sign": {"agree": 3, "disagree": 0}, "on_each_pair's_order": {"agree": 3, "disagree": 0}}, "PBEsol against r²SCAN": {"on_each_member's_sign": {"agree": 3, "disagree": 0}, "on_each_pair's_order": {"agree": 3, "disagree": 0}, "mean_difference": -0.0733, "mean_absolute_difference_as_percent_of_the_mean_size": 6.6, "mean_absolute_difference_in_changes_between_members_as_percent_of_their_mean_size": 10.1}, "HSE06 against r²SCAN": {"on_each_member's_sign": {"agree": 2, "disagree": 0}, "on_each_pair's_order": {"agree": 1, "disagree": 0}, "mean_difference": -0.025, "mean_absolute_difference_as_percent_of_the_mean_size": 1.6, "mean_absolute_difference_in_changes_between_members_as_percent_of_their_mean_size": 2.4}}}, {"quantity": "Al 2p3/2 binding energy from the clean face's vacuum level, in eV", "methods_and_checks": ["Plane-wave PAW DFT in VASP 6.6.1, as the difference of total energies with and without a core hole, corrected on a surface for the hole's periodic images. Each functional takes the same structure, which r²SCAN+rVV10 in our DFT code relaxed, mostly from a learned potential's proposal. Each element's binding energies are tied to one measured line, so the functionals' agreement on their size shows little, and it's their changes between members that test them. The runs have a frozen core, and on our test molecules r²SCAN's 2p shifts of Al, Si, P and S were on average 6 to 7% larger than all-electron PySCF's, by up to 0.6 eV, and some metals' were off by as large a share or more. A small shift whose initial- and final-state parts nearly cancel can be off by a larger one. A member with unlike atoms of an element gives the sort that its note names. Unless the quantity names an element, that atom can be of another element from one member to the next, as the one that binds comes first. Outside metals each face has its own zero, its vacuum level, so a change of binding energy between faces includes that of their potentials, and spectra wouldn't show it as it stands. Members can differ in their site and coverage, and their own records have the known errors."], "members": [{"member": "hydroxylated α-Al₂O₃(0001), with 15.3 bridging OH per nm²", "note": "2p3/2 of Al in AlCl, bonded to Cl, and to O of the surface; its own record has a doubt; its sort is unchecked against measurements", "r²SCAN": 77.51, "HSE06": 77.58, "PBEsol": 77.53}, {"member": "α-cristobalite SiO₂(101) with 4.9 single silanols per nm²", "note": "2p3/2 of Al in AlCl, bonded to Cl, and to O of the surface; its sort is unchecked against measurements", "r²SCAN": 79.97, "HSE06": 80.04, "PBEsol": 79.97}], "agreement": {"margin": 0.1, "all methods": {"on_each_member's_sign": {"agree": 2, "disagree": 0}, "on_each_pair's_order": {"agree": 1, "disagree": 0}}, "HSE06 against r²SCAN": {"on_each_member's_sign": {"agree": 2, "disagree": 0}, "on_each_pair's_order": {"agree": 1, "disagree": 0}, "mean_difference": 0.07, "mean_absolute_difference_as_percent_of_the_mean_size": 0.1, "mean_absolute_difference_in_changes_between_members_as_percent_of_their_mean_size": 0.0}, "PBEsol against r²SCAN": {"on_each_member's_sign": {"agree": 2, "disagree": 0}, "on_each_pair's_order": {"agree": 1, "disagree": 0}, "mean_difference": 0.01, "mean_absolute_difference_as_percent_of_the_mean_size": 0.0, "mean_absolute_difference_in_changes_between_members_as_percent_of_their_mean_size": 0.8}}}, {"quantity": "Cl 2p3/2 binding energy from the clean face's vacuum level, in eV", "methods_and_checks": ["Plane-wave PAW DFT in VASP 6.6.1, as the difference of total energies with and without a core hole, corrected on a surface for the hole's periodic images. Each functional takes the same structure, which r²SCAN+rVV10 in our DFT code relaxed, mostly from a learned potential's proposal. Each element's binding energies are tied to one measured line, so the functionals' agreement on their size shows little, and it's their changes between members that test them. The runs have a frozen core, and on our test molecules r²SCAN's 2p shifts of Al, Si, P and S were on average 6 to 7% larger than all-electron PySCF's, by up to 0.6 eV, and some metals' were off by as large a share or more. A small shift whose initial- and final-state parts nearly cancel can be off by a larger one. A member with unlike atoms of an element gives the sort that its note names. Unless the quantity names an element, that atom can be of another element from one member to the next, as the one that binds comes first. Outside metals each face has its own zero, its vacuum level, so a change of binding energy between faces includes that of their potentials, and spectra wouldn't show it as it stands. Members can differ in their site and coverage, and their own records have the known errors."], "members": [{"member": "hydroxylated α-Al₂O₃(0001), with 15.3 bridging OH per nm²", "note": "2p3/2 of Cl in AlCl, bonded to Al; its own record has a doubt; its sort is unchecked against measurements", "r²SCAN": 201.59, "HSE06": 201.49, "PBEsol": 201.69}, {"member": "α-cristobalite SiO₂(101) with 4.9 single silanols per nm²", "note": "2p3/2 of Cl in AlCl, bonded to Al; its sort is unchecked against measurements", "r²SCAN": 204.12, "HSE06": 204.06, "PBEsol": 204.15}], "agreement": {"margin": 0.1, "all methods": {"on_each_member's_sign": {"agree": 2, "disagree": 0}, "on_each_pair's_order": {"agree": 1, "disagree": 0}}, "HSE06 against r²SCAN": {"on_each_member's_sign": {"agree": 2, "disagree": 0}, "on_each_pair's_order": {"agree": 1, "disagree": 0}, "mean_difference": -0.08, "mean_absolute_difference_as_percent_of_the_mean_size": 0.0, "mean_absolute_difference_in_changes_between_members_as_percent_of_their_mean_size": 1.6}, "PBEsol against r²SCAN": {"on_each_member's_sign": {"agree": 2, "disagree": 0}, "on_each_pair's_order": {"agree": 1, "disagree": 0}, "mean_difference": 0.065, "mean_absolute_difference_as_percent_of_the_mean_size": 0.0, "mean_absolute_difference_in_changes_between_members_as_percent_of_their_mean_size": 2.8}}}]}